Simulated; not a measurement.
{"formula": "Ra4Mo3O10", "space_group": "Immm", "property": "relaxed structure and formation energy", "method": {"name": "r²SCAN+U (U = 2.7 eV on Mo)", "program": "our DFT code", "known_error": "On oxides and halides with a U in our tests, it missed measured formation enthalpies by 0.03 eV per atom and volumes by 1% on average."}, "notes": ["A learned potential took the relaxation's first steps, and DFT finished it. No distortion of lower symmetry was looked for, except any that an order of spins or orbitals brings, so the crystal may be unstable against one.", "The values with spin–orbit coupling rest on a further run, with no atom moved and the spins started along c. All the others leave it out.", "The hull is built from a list of measured and predicted phases of these elements, in the same method. Most of those were relaxed by a learned potential and then loosely by DFT, which in a few left the potential's cell as it was.", "The energies of the metals with a U, and of O₂, F₂ and Cl₂, each have a shift that is fitted to measured formation enthalpies.", "The states at the Fermi level are averaged over about 0.1 eV.", "A label such as Ra1 counts that element's sites, in the structure's order.", "The formation energy is relative to bcc Ra, Mo's fitted energy and O₂'s fitted energy.", "Our list of phases has no other structure of this formula, so none was compared.", "Nearly all the compounds of Ra from which the hull is built are copies of like elements' compounds, so a missing competing phase is likelier than usual.", "In r²SCAN+U, our DFT code puts Mo₂O₃, of which our lists have no measured sample, 0.2 eV per Mo below a mixture of Mo and MoO₂, with the metal at its fitted energy. VASP, whose U acts on other orbitals, puts it 0.1 eV above. So the energy of a reaction in which trivalent Mo changes its valence is unsure by a few tenths of an eV per Mo, which can bear on the energy above the hull. The U also works against Mo–Mo bonds, and removes the pairs of MoO₂'s measured structure.", "Radium has no stable isotope, so this crystal is radioactive.", "r²SCAN+U can choose the wrong magnetic order, or give one to a crystal that really has none.", "With a U, an order of the d orbitals can distort a crystal far more than it really does."], "caution": "Some of these results are doubtful; see the notes after them.", "structure": {"cell": {"a": 4.122, "b": 4.181, "c": 30.151}, "sites": [["Ra", "4i", 0, 0, 0.2982], ["Ra", "4i", 0, 0, 0.4319], ["Mo", "2a", 0, 0, 0], ["Mo", "4i", 0, 0, 0.1366], ["O", "2b", 0, 0.5, 0.5], ["O", "2d", 0.5, 0, 0.5], ["O", "4i", 0, 0, 0.0647], ["O", "4i", 0, 0, 0.2038], ["O", "4j", 0.5, 0, 0.1357], ["O", "4j", 0.5, 0, 0.3638]], "relaxed_in": "r²SCAN+U (U = 2.7 eV on Mo)", "before_relaxation": {"source": "a guess, made by putting other elements into another crystal's structure, with its cell estimated from like compounds, by learned potentials and a fit to DFT's volumes", "space_group": "I4/mmm", "cell": {"a": 4.106, "c": 30.156}, "sites": [["Ra", "4e", 0, 0, 0.2985], ["Ra", "4e", 0, 0, 0.4326], ["Mo", "2a", 0, 0, 0], ["Mo", "4e", 0, 0, 0.1362], ["O", "4c", 0, 0.5, 0], ["O", "4e", 0, 0, 0.0671], ["O", "4e", 0, 0, 0.204], ["O", "8g", 0, 0.5, 0.1361]]}}, "values": {"formation_energy_eV_per_atom": -2.552, "energy_above_hull_meV_per_atom": 22, "band_gap_eV": 0.0, "states_at_fermi_level_per_eV_per_atom": 0.22, "unenhanced_sommerfeld_coefficient_mJ_per_K2_per_mol_of_atoms": 0.51, "density_g_per_cm3": 8.64, "volume_Å3_per_atom": 15.28, "magnetic_order": "antiferromagnetic", "kind_of_order_is_decided_in_this_method": true, "net_moment_μB_per_formula_unit": 0.0, "formation_energy_with_spin_orbit_eV_per_atom": -2.551, "band_gap_with_spin_orbit_eV": 0.0, "states_at_fermi_level_with_spin_orbit_per_eV_per_atom": 0.22, "dimensions_of_bonding": 3, "is_polar": false, "nearest_neighbours_Å": {"Mo–O": 1.95, "Ra–O": 2.85}, "neighbours": {"Ra1": "9 O at 2.85 to 2.94 Å", "Ra2": "12 O at 2.91 to 2.94 Å [RaO₁₂ cuboctahedron]", "Mo1": "6 O (2 at 1.95, 2 at 2.06 and 2 at 2.09 Å) [MoO₆ octahedron]", "Mo2": "6 O at 2.03 to 2.17 Å [MoO₆ octahedron]", "O1, O2, O3, O5 and O6": "2 Mo at 1.95 to 2.17 Å (178 to 180° apart) and 4 Ra at 2.86 to 2.94 Å", "O4": "1 Mo at 2.03 Å and 5 Ra (1 at 2.85 and 4 at 2.94 Å)"}, "shortest_distances_of_other_pairs_Å": {"Ra–Mo": 3.53}, "lowest_mixture_of_other_formulas": [{"formula": "Ra3Mo2O7", "space_group": "Ccce", "share_of_atoms": 0.706, "formation_energy_eV_per_atom": -2.591, "structure_is_by_analogy": true}, {"formula": "RaMoO3", "space_group": "I4/mmm", "share_of_atoms": 0.294, "formation_energy_eV_per_atom": -2.531, "structure_is_by_analogy": true}], "energy_above_that_mixture_meV_per_atom": 22}, "notes_on_the_results": {"notes": ["The crystal's structure is within 0.1 Å of space group I4/mmm.", "The crystal's relaxation began in space group I4/mmm with 17 atoms in the primitive cell, and didn't keep that symmetry.", "Through its 9 O, Ra1 shares faces with 5 Ra and 4 Mo, edges with 4 Ra, and corners with 8 Ra and 1 Mo. Through its 12 O, Ra2 shares faces with 6 Ra and 8 Mo, and corners with 12 Ra. Through its 6 O, Mo1 shares faces with 8 Ra, and corners with 6 Mo (Mo–O–Mo 180°). Through its 6 O, Mo2 shares faces with 8 Ra, and corners with 1 Ra and 5 Mo (Mo–O–Mo 178 to 180°).", "Occupations of the d shells' natural orbitals, out of 1 for each spin, with U = 2.7 eV on Mo: Mo1, majority 0.98, 0.67, 0.48, 0.37, 0.33 and minority 0.34, 0.32, 0.25, 0.23, 0.21; Mo2, majority 0.94, 0.85, 0.73, 0.34, 0.32 and minority 0.30, 0.29, 0.19 × 2, 0.17.", "The electrons with a U may settle in several states, and this is the lowest that a search found in this cell. The orbitals with a U have less symmetry than the starting structure, and the atoms were free to follow.", "The crystal comes out as a metal with its U, which suits insulators: a U favours moments, and an order of charges or orbitals that would open a gap can be missed."]}, "run_times": {"relaxation_and_ground_state": ["The learned potential PET-MAD, first guess at the structure, which DFT may not use (17 atoms): 10 s on 4 vCPUs (AMD EPYC).", "Our DFT code, r²SCAN+U single point, 7 runs (17 atoms): from 61 s (120 k-points, light settings) to 12 min (49 k-points, spin-polarised) on 4 vCPUs (Intel Xeon), summing to 30 min.", "Our DFT code, r²SCAN+U single point, 19 runs (spin-polarised): from 33 s (34 atoms, 15 k-points, light settings) to 41 min (34 atoms, 192 k-points) on 16 vCPUs (Intel Xeon), summing to 68 min.", "Our DFT code, r²SCAN+U search for the lowest filling of the orbitals, 2 runs (spin-polarised, light settings): 2.2 min (34 atoms, 10 k-points) and 5.4 min (17 atoms, 25 k-points) on 4 vCPUs (Intel Xeon).", "Our DFT code, r²SCAN+U relaxation, with its SCF unconverged, 2 runs (17 atoms, spin-polarised): 2.2 min (160 k-points) and 4.2 min (243 k-points, 1 step) on 16 vCPUs (Intel Xeon).", "Our DFT code, r²SCAN+U relaxation, 7 runs (spin-polarised): from 7.9 min (34 atoms, 80 k-points, 7 steps) to 97 min (34 atoms, 192 k-points, 7 steps) on 16 vCPUs (Intel Xeon), summing to 3.7 h.", "Our DFT code, r²SCAN+U single point with band energies (34 atoms, 192 k-points, bands at 138 k-points, spin-polarised): 12 min on 16 vCPUs (Intel Xeon).", "Our DFT code, r²SCAN+U single point with density of states (34 atoms, 49 k-points, 392-point k-mesh for the density of states, spin-polarised): 6.5 min on 16 vCPUs (Intel Xeon).", "Our DFT code, r²SCAN+U+SOC single point with density of states (34 atoms, 49 k-points, 392-point k-mesh for the density of states): 66 min on 16 vCPUs (Intel Xeon).", "Together these used 104 vCPU-hours."]}}